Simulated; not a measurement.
{"formula": "VO2", "space_group": "C2/m", "property": "magnetic ground state among collinear orders", "method": {"name": "r²SCAN+U (U = 1 eV on V)", "program": "dft", "known_error": "On oxides and halides with a U in our tests, it told rightly whether a magnet has a net moment or is an antiferromagnet in 158 of 184, missed measured ordered moments by 0.3 μB on average, and gave an order to 10 of 11 that really have none. Its competing phases and elements may have used one too. Put on one zero, their energies agreed within 0.13 meV per atom in nine of ten, but about one magnetic run in fifty ended in another state."}, "notes": ["The moments are spins alone, and a site's is that within a sphere whose radius is about 0.4 of its atom's shortest bond.", "A label such as O1 counts that element's sites, in the structure's order.", "A crystal with this formula and space group has been made, but this one began from another, predicted structure, and needn't have the same arrangement of atoms.", "A U can give moments to a compound with one d electron that really has none, as it does the metal SrVO₃, and VO₂, whose ions really pair."], "caution": "Some of these results are doubtful; see the notes after them.", "values": {"magnetic_order": "ferromagnetic", "kind_of_order_is_decided_in_this_method": true, "net_moment_μB_per_formula_unit": 1.0, "magnetisation_T": 0.35, "site_moments_μB": {"V": 0.8, "O1": -0.08, "O2": -0.03}, "list_of_orders": [{"order": "parallel spins", "energy_meV_per_magnetic_atom": 0}, {"order": "spins opposed in none of the V–V pairs at 2.94 Å, none at 3.01 Å, half at 3.30 Å, half at 3.63 Å and none at 3.83 Å", "energy_meV_per_magnetic_atom": 8.2}, {"order": "spins opposed in none of the V–V pairs at 2.94 Å, all at 3.01 Å, all at 3.30 Å, none at 3.63 Å and none at 3.83 Å", "energy_meV_per_magnetic_atom": 10.6}, {"order": "spins opposed in none of the V–V pairs at 2.94 Å, none at 3.01 Å, all at 3.30 Å, all at 3.63 Å and none at 3.83 Å", "energy_meV_per_magnetic_atom": 15.8}, {"order": "spins opposed in half of the V–V pairs at 2.94 Å, none at 3.01 Å, all at 3.30 Å, all at 3.63 Å and all at 3.83 Å", "energy_meV_per_magnetic_atom": 30}]}, "structure": {"cell": {"a": 10.151, "b": 3.831, "c": 3.633, "beta": 109.94}, "sites": [["V", "4i", 0.1346, 0, 0.3434], ["O", "4i", 0.0869, 0, 0.8354], ["O", "4i", 0.3286, 0, 0.5717]], "relaxed_in": "r²SCAN+U (U = 1 eV on V)", "starting_structure": "a calculated one from the Alexandria database"}, "ground_state": {"method": "r²SCAN+U", "program": "dft", "energy_above_hull_meV_per_atom": 18}, "notes_on_the_results": {"notes": ["By their coarse meshes of k-points, the list's energies can be several meV off.", "The crystal lies 18 meV per atom above another structure of this formula, one from our own calculations in space group P2_1/c.", "Another structure of this formula, a measured one (COD 3000344) in space group P2_1/c, lies 9 meV per atom below the crystal.", "The pairs that O bridges at over 140° are V–O–V at 3.63 Å (152°) and 3.83 Å (157°).", "This is the lowest state found from 14 collinear starts. The list's distances and energies, per V, are from rougher runs with fewer k-points, on the structure relaxed from parallel spins. With the two compared states relaxed and with the full k-points, the best other state of short period lies 10.1 meV per V higher. An order that turns over less often, as with two layers up and two down, lies closer to parallel spins, at +7.7 meV per V with the full k-points, but isn't counted as the best other state. The gap depends on the magnetic order: on the k-points of the final runs in r²SCAN+U, an order with opposed spins at +10.1 meV per V has a gap about 0.5 eV wider than the given order's. The list leaves out further states, from +19.3 up.", "The electrons with a U may settle in several states, and this is the lowest that a search found in this cell."]}}